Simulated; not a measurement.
{"formula": "C3H5KN4O3S", "space_group": "P2_1/c", "property": "electric field gradients and quadrupole couplings", "method": {"name": "r²SCAN+rVV10", "program": "dft", "known_error": "In our tests on 74 crystals, 83 quadrupole couplings of various elements lay typically 10% from the measured ones, and within 25% four times in five, though small ones can be far off."}, "notes": ["The gradients are for atoms at rest. Vzz is the tensor's principal value of largest size. A coupling is the size of eQVzz/h, for the isotope's tabulated quadrupole moment Q (Stone, IAEA, INDC(NDS)-0833, 2021). A site's number counts its element's sites in the structure's order.", "Our tests had no ²H, and no ¹⁴N in a molecule. Where water or a CH₃, NH₃ or NH₄ group turns, a measured coupling is an average, and can be far smaller.", "The remaining notes are on the crystal's structure and ground state.", "The gap in r²SCAN+rVV10 is typically 20 to 30% too narrow, by our tests."], "caution": "Some of these results are doubtful; see the notes after them.", "structure": {"cell": {"a": 10.123, "b": 9.529, "c": 8.138, "beta": 108.74}, "sites": [["K", "4e", 0.0731, 0.2234, 0.0244], ["C", "4e", 0.2562, 0.0065, 0.4172], ["C", "4e", 0.3499, 0.5754, 0.3658], ["C", "4e", 0.3791, 0.6187, 0.2012], ["O", "4e", 0.1088, 0.0447, 0.7234], ["O", "4e", 0.1121, 0.7074, 0.2783], ["O", "4e", 0.1644, 0.544, 0.5195], ["N", "4e", 0.2658, 0.1335, 0.3572], ["N", "4e", 0.3511, 0.5049, 0.075], ["N", "4e", 0.3689, 0.199, 0.4827], ["N", "4e", 0.4212, 0.1166, 0.6139], ["H", "4e", 0.1859, 0.5766, 0.8524], ["H", "4e", 0.3142, 0.7077, 0.1395], ["H", "4e", 0.3908, 0.029, 0.9087], ["H", "4e", 0.3988, 0.6509, 0.468], ["H", "4e", 0.4884, 0.6483, 0.2322], ["S", "4e", 0.1693, 0.5693, 0.3444]], "relaxed_in": "r²SCAN+rVV10", "starting_structure": "a measured one from the Crystallography Open Database"}, "values": {"sites": {"K": {"Vzz_1e21_V_per_m2": 1.92, "asymmetry": 0.47, "isotope": "39K", "quadrupole_coupling_size_MHz": 2.81, "highest_NQR_line_MHz": 1.45}, "C1": {"Vzz_1e21_V_per_m2": -2.95, "asymmetry": 0.41}, "C2": {"Vzz_1e21_V_per_m2": 1.35, "asymmetry": 0.95}, "C3": {"Vzz_1e21_V_per_m2": 3.9, "asymmetry": 0.36}, "O1": {"Vzz_1e21_V_per_m2": 12.1, "asymmetry": 0.12, "isotope": "17O", "quadrupole_coupling_size_MHz": 7.47, "highest_NQR_line_MHz": 2.24}, "O2": {"Vzz_1e21_V_per_m2": 12.0, "asymmetry": 0.17, "isotope": "17O", "quadrupole_coupling_size_MHz": 7.44, "highest_NQR_line_MHz": 2.22}, "O3": {"Vzz_1e21_V_per_m2": 12.0, "asymmetry": 0.17, "isotope": "17O", "quadrupole_coupling_size_MHz": 7.41, "highest_NQR_line_MHz": 2.21}, "N1": {"Vzz_1e21_V_per_m2": -9.03, "asymmetry": 0.39, "Vzz_axis": "at 41° to its shortest bond (to C)", "isotope": "14N", "quadrupole_coupling_size_MHz": 4.46, "highest_NQR_line_MHz": 3.79}, "N2": {"Vzz_1e21_V_per_m2": -4.96, "asymmetry": 0.72, "Vzz_axis": "at 88° to its shortest bond (to C)", "isotope": "14N", "quadrupole_coupling_size_MHz": 2.45, "highest_NQR_line_MHz": 2.28}, "N3": {"Vzz_1e21_V_per_m2": -9.41, "asymmetry": 0.39, "Vzz_axis": "at 54° to its shortest bond (to N)", "isotope": "14N", "quadrupole_coupling_size_MHz": 4.65, "highest_NQR_line_MHz": 3.94}, "N4": {"Vzz_1e21_V_per_m2": -8.89, "asymmetry": 0.66, "Vzz_axis": "at 45° to its shortest bond (to N)", "isotope": "14N", "quadrupole_coupling_size_MHz": 4.4, "highest_NQR_line_MHz": 4.03}, "H1": {"Vzz_1e21_V_per_m2": 2.67, "asymmetry": 0.08, "isotope": "2H", "quadrupole_coupling_size_MHz": 0.185, "highest_NQR_line_MHz": 0.142}, "H2": {"Vzz_1e21_V_per_m2": 2.63, "asymmetry": 0.07, "isotope": "2H", "quadrupole_coupling_size_MHz": 0.182, "highest_NQR_line_MHz": 0.139}, "H3": {"Vzz_1e21_V_per_m2": 2.67, "asymmetry": 0.02, "isotope": "2H", "quadrupole_coupling_size_MHz": 0.184, "highest_NQR_line_MHz": 0.139}, "H4": {"Vzz_1e21_V_per_m2": 2.73, "asymmetry": 0.03, "isotope": "2H", "quadrupole_coupling_size_MHz": 0.189, "highest_NQR_line_MHz": 0.143}, "H5": {"Vzz_1e21_V_per_m2": 2.66, "asymmetry": 0.08, "isotope": "2H", "quadrupole_coupling_size_MHz": 0.184, "highest_NQR_line_MHz": 0.141}, "S": {"Vzz_1e21_V_per_m2": -1.03, "asymmetry": 0.55, "isotope": "33S", "quadrupole_coupling_size_MHz": 1.73, "highest_NQR_line_MHz": 0.908}}}, "ground_state": {"method": "r²SCAN+rVV10", "program": "dft", "energy_above_hull_meV_per_atom": 245, "magnetic_order": "none"}, "notes_on_the_results": {"notes": ["By Löwdin's projections, N1's p orbital along the axis of Vzz holds 1.55 electrons, and the two across it 1.11 each on average; N3's p orbital along the axis of Vzz holds 1.48 electrons, and the two across it 1.06 each on average; N4's p orbital along the axis of Vzz holds 1.48 electrons, and the two across it 1.06 each on average. These counts move charge from anions to cations, so they compare only between sites with like neighbours, and to about 0.03 electron. In our tests such counts followed large changes of a gradient, but not always those of about 10%.", "Where the asymmetry is near 1, Vzz's sign and axis say little.", "The remaining notes are on the crystal's structure and ground state.", "Its volume ends 6% smaller than in the measured structure from which it began. The calculation leaves out thermal and zero-point expansion."]}, "run_times": {"this_property": ["r²SCAN+rVV10 single point with electric field gradients (68 atoms, 60 k-points): 32 s on 16 vCPUs (AMD EPYC).", "r²SCAN+rVV10 single point (68 atoms, 60 k-points): 40 s on 16 vCPUs (AMD EPYC).", "Together these used 19 vCPU-minutes."]}}